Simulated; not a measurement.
{"formula": "CsTiPo2", "space_group": "C2/c", "property": "electric field gradients and quadrupole couplings", "method": {"name": "r²SCAN+rVV10", "program": "dft", "known_error": "In our tests on 74 crystals, none a known magnet or with a U, 83 quadrupole couplings lay typically 10% from the measured ones, but small ones can be far off, and in four salts with nearly degenerate d orbitals Fe's Mössbauer splittings were mostly 1.6 to 3 times too large."}, "notes": ["The gradients are for atoms at rest. Vzz is the tensor's principal value of largest size. A coupling is the size of eQVzz/h, for the isotope's tabulated quadrupole moment Q (Stone, IAEA, INDC(NDS)-0833, 2021).", "Spin–orbit coupling is left out, which can move the gradients at and beside Po. In our tests it moved some heavy elements' by next to nothing, and Bi's in Bi₂Se₃ by over half.", "We haven't compared a gradient at Po with measurement, so the known error doesn't cover it.", "The gradients are those of the magnetic state, whose order, uneven filling of the orbitals or slight distortion can give a site a gradient or an asymmetry that the structure's symmetry forbids. Where it makes a site's atoms differ, the largest is given. An NQR line leaves out the hyperfine field of that order, which would split it.", "The remaining notes are on the crystal's structure and ground state.", "Nearly all the compounds of Po from which the hull is built are copies of like elements' compounds, so a missing competing phase is likelier than usual.", "Without a U, the gap in r²SCAN+rVV10 of a compound with moments on an open d shell can be several times too narrow.", "r²SCAN+rVV10 can choose the wrong magnetic order, or give one to a crystal that really has none."], "caution": "The crystal's structure or ground state is in some doubt; see the notes after the results.", "structure": {"cell": {"a": 8.25, "b": 13.742, "c": 6.581, "beta": 113.69}, "sites": [["Cs", "4e", 0, 0.1422, 0.25], ["Ti", "4e", 0, 0.5014, 0.25], ["Po", "8f", 0.2062, 0.3858, 0.1062]], "relaxed_in": "r²SCAN+rVV10", "starting_structure": "a guess, made by putting other elements into another crystal's structure, with its cell estimated from like compounds, by learned potentials and a fit to DFT's volumes"}, "values": {"sites": {"Cs": {"Vzz_1e21_V_per_m2": 1.7, "asymmetry": 0.7, "isotope": "133Cs", "quadrupole_coupling_size_MHz": 0.141, "highest_NQR_line_MHz": 0.029}, "Ti": {"Vzz_1e21_V_per_m2": -3.02, "asymmetry": 0.06, "Vzz_axis": "along c", "isotope": "49Ti", "quadrupole_coupling_size_MHz": 18.0, "highest_NQR_line_MHz": 3.86}, "Po": {"Vzz_1e21_V_per_m2": 11.1, "asymmetry": 0.3}}}, "ground_state": {"method": "r²SCAN+rVV10", "program": "dft", "energy_above_hull_meV_per_atom": 0, "magnetic_order": "antiferromagnetic"}, "notes_on_the_results": {"notes": ["The remaining notes are on the crystal's structure and ground state.", "The ground state's band edges weren't searched for again with spin–orbit coupling, so its gap with that may be too wide."]}, "run_times": {"this_property": ["r²SCAN+rVV10 single point with electric field gradients (16 atoms, 64 k-points, spin-polarised): 33 s on 16 vCPUs (AMD EPYC)."]}}